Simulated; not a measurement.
{"formula": "Ga2TeS2", "space_group": "I4_1md", "property": "Seebeck coefficient against doping and temperature", "of": {"carriers": "holes"}, "method": {"name": "Boltzmann equation at a constant relaxation time, on r²SCAN's bands with spin–orbit coupling and without rVV10", "program": "The DFT code and BoltzTraP2 26.3.1"}, "notes": ["BoltzTraP2 interpolated the bands from 174 k-points that symmetry leaves distinct, and misses further points near the edges by about 1 meV.", "Each mass is that of one parabolic band with as many holes and the same conductivity or Seebeck coefficient.", "The values without an axis are for grains of all orientations side by side.", "While one sign of carrier conducts, the coefficient depends on how the relaxation time changes with energy, and not on its length. The second set of values has scattering in proportion to the density of states, which in doped crystals missed measurements by more, nearly always falling short, and sometimes had the wrong sign.", "Doping only moves the Fermi level in the static crystal's bands, which is crude at 10²¹ per cm³. Phonon drag and polarons are left out, and whether the crystal can be so doped or so heated isn't calculated.", "The remaining notes are on the crystal's structure and ground state.", "The gap in r²SCAN+rVV10 is typically 20 to 30% too narrow, by our tests.", "With spin–orbit coupling a gap in r²SCAN+rVV10 is usually too narrow, so it needn't be nearer the real one than the gap without."], "caution": "Some of these results are doubtful; see the notes after them.", "values": {"net_doping_per_cm3": [1e+18, 1e+19, 1e+20, 1e+21], "seebeck_coefficient_microvolt_per_K": {"300 K": [572, 382, 237, 126], "600 K": [744, 546, 352, 170], "900 K": [791, 592, 395, 201]}, "seebeck_coefficient_with_scattering_by_density_of_states_microvolt_per_K": {"300 K": [416, 222, 56, -6], "600 K": [587, 389, 197, 55], "900 K": [674, 476, 281, 114]}, "seebeck_coefficient_by_axis_microvolt_per_K": {"a": {"300 K": [563, 374, 232, 126], "600 K": [742, 545, 351, 172], "900 K": [793, 594, 397, 204]}, "c": {"300 K": [598, 407, 252, 127], "600 K": [747, 549, 354, 167], "900 K": [786, 588, 390, 193]}}, "conductivity_over_relaxation_time_1e18_per_ohm_m_s": {"300 K": [0.018, 0.17, 1.4, 9.1], "600 K": [0.0087, 0.086, 0.84, 7.0], "900 K": [0.0064, 0.064, 0.64, 5.7]}, "conductivity_over_relaxation_time_by_axis_1e18_per_ohm_m_s": {"a": {"300 K": [0.02, 0.19, 1.5, 9.5], "600 K": [0.0093, 0.092, 0.89, 7.4], "900 K": [0.0069, 0.069, 0.68, 6.1]}, "c": {"300 K": [0.014, 0.13, 1.2, 8.1], "600 K": [0.0075, 0.074, 0.73, 6.2], "900 K": [0.0055, 0.055, 0.54, 4.9]}}, "fermi_level_below_the_valence_band_top_eV": {"300 K": [-0.09, -0.03, 0.03, 0.11], "600 K": [-0.3, -0.18, -0.06, 0.08], "900 K": [-0.52, -0.34, -0.16, 0.03]}, "conductivity_mass_in_electron_masses": {"300 K": [1.6, 1.6, 2.1, 3.1], "600 K": [3.3, 3.3, 3.4, 4.0], "900 K": [4.4, 4.4, 4.4, 4.9]}, "seebeck_mass_in_electron_masses": {"300 K": [1.8, 2.0, 2.8, 4.8], "600 K": [3.5, 3.5, 3.6, 3.7], "900 K": [3.3, 3.3, 3.3, 3.2]}, "highest_power_factor_over_relaxation_time_1e10_W_per_m_K2_s": {"300 K": 15, "600 K": 20, "900 K": 23}, "doping_at_that_power_factor_per_cm3": {"300 K": 7e+20, "600 K": 9e+20, "900 K": 1e+21}, "seebeck_coefficient_at_that_power_factor_microvolt_per_K": {"300 K": 145, "600 K": 179, "900 K": 201}, "gap_of_these_bands_eV": 2.35}, "structure": {"cell": {"a": 7.079, "c": 10.117}, "sites": [["Ga", "8b", 0, 0.2222, 0], ["Te", "4a", 0, 0, 0.5883], ["S", "8b", 0, 0.2579, 0.2248]], "relaxed_in": "r²SCAN+rVV10", "starting_structure": "a calculated one from the Materials Project"}, "ground_state": {"method": "r²SCAN+rVV10", "program": "dft", "energy_above_hull_meV_per_atom": 0, "magnetic_order": "none"}, "notes_on_the_results": {"notes": ["The bands have a gap of 2.35 eV, against a gap of 2.46 eV without spin–orbit coupling.", "Within 0.3 eV of their top, the valence bands have maxima at Γ (one valley), at a point near k = (0.36, 0.32, 0.01) (4 valleys, with one spin, 0.09 eV lower), at a point near k = (0.33, 0.33, 0) (4 valleys, with one spin, 0.11 eV lower), at Γ (one valley, 0.16 eV lower) and further off at other points. Here k is in the reciprocal axes of the conventional cell. Valleys with a barrier of under 15 meV between them count as one. Where the coupling parts the spins, a valley that is named for a point may lie beside it.", "The highest power factor is sought among the dopings of 10¹⁷ to 10²¹ per cm³ that give the coefficient the carriers' own sign, and leave the Fermi level within 0.5 eV of the gap. At 900 K it is still rising at one of those limits."], "on_the_method": {"known_error": "In our only tests with gaps over 1 eV in r²SCAN, on three oxides and TiCoSb, whose gaps reach 2.2 eV, it fell short of all 14 measured coefficients, typically by a third."}}, "run_times": {"this_property": ["r²SCAN single point, 2 runs (10 atoms): 7 s (75 k-points) and 13 s (144 k-points) on 4 vCPUs.", "r²SCAN single point with band energies, 2 runs (10 atoms, 75 k-points): 14 s (bands at 42 k-points) and 16 s (bands at 43 k-points) on 4 vCPUs.", "r²SCAN+SOC single point with band energies, 3 runs (10 atoms, 75 k-points): from 19 s (bands at 22 k-points) to 75 s (bands at 84 k-points) on 16 vCPUs (AMD EPYC), summing to 2.4 min.", "BoltzTraP2, band interpolation and Boltzmann transport (10 atoms, 14 bands, 174 irreducible k-points): 8 s on 4 vCPUs (Intel Xeon).", "BoltzTraP2, band interpolation and search for valleys (10 atoms, 14 bands, 174 irreducible k-points): 3 s on 4 vCPUs (Intel Xeon).", "Together these used 43 vCPU-minutes."]}}